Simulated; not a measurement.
{"material": "amorphous SiO₂/largely crystalline HfO₂ with an oxide layer of 50% Mo and 50% Pr", "family": "dipole layers between amorphous silica and largely crystalline hafnia", "design": {"dopant": "Pr", "codopant": "Mo", "share": 50}, "added_cations_1e14_per_cm2": {"Mo": 3.63, "Pr": 3.63}, "method": "Learned potentials made this structure. NEP89 quenched the two films, and PET-MAD relaxed them, and then, with every mass set to 25 u, melted the middle of the stack at 5000 K, held it at 3200 K for 4.5 ps, cooled it to 1400 K in 9 ps and then to 100 K, and relaxed it. r²SCAN in our DFT code at 500 eV (PAW, Γ point, dipole correction) then relaxed it for up to 12 steps, towards 0.12 eV/Å. Atoms tagged 0 stayed where the potentials put them, and those tagged 2 moved as one body. The undoped stacks' and crystalline oxides' values were calculated beforehand in our DFT code, with the same PAW files. A threshold shift is the vacuum step of a blank, which is the same stack with a layer of HfO₂, less this stack's. The learned potential is poor for open 4f shells, so it melted La in place of Pr, and only the DFT relaxation tells the two apart. There Pr is trivalent, with its 4f electrons held in the core, so their levels are left out of the gap.", "check_against_measurements": "This method missed its check: for six elements, differences between mean shifts were 0.32 V off, where 0.25 was allowed and predicting no change gives 0.44. That supports a large change's direction, and not its size. The other quantities are unchecked. No measured shift was compared for Mo. No measured shift was compared for Pr.", "limits": "There is no silicon channel, gate metal or fixed charge, and the layer was put at the interface by hand. The potentials have no explicit long-range electrostatics. PET-MAD's energies favour large dipoles more than r²SCAN's do, so it probably exaggerates differences between layers. The slab's free faces can set its gap. The melt's height is fixed by an assumed volume for each oxide, which the added thickness mostly repeats.", "note": "This is one small glass. Its step scatters from glass to glass by 0.6 to 1.2 V, depending on the layer, so only the mean of many is a prediction. A state's shares are as our DFT code divides it among the atoms, and another division would give other shares.", "caution": "Some of these results are doubtful; see the notes after them.", "zero_of_the_shifts": "The blank only adds HfO₂ to HfO₂, which should shift nothing, yet its vacuum step lies 0.26 ± 0.05 V from that of the stack with no layer, for an unknown cause. So the zero of these shifts is unsure by about that much, and those from the blank were mostly more negative than the measured ones.", "threshold_shift_of_all_cells_V": {"mean": -0.447, "standard_error": 0.077, "cells": 127, "mean_from_the_stack_with_no_layer": -0.185}, "r2SCAN": {"vacuum_step_hafnia_less_silica_eV": -3.23, "slab_gap_eV": 1.759, "highest_filled_state_shares": {"O": 0.95, "Si": 0.03, "Hf": 0.0, "Mo": 0.0, "Pr": 0.02}, "lowest_empty_state_shares": {"O": 0.41, "Si": 0.0, "Hf": 0.04, "Mo": 0.54, "Pr": 0.01}, "threshold_shift_V": 1.659, "largest_force_left_eV_per_angstrom": 0.097, "dopants": {"Mo": {"effective_coordination_number": 3.95, "oxygen_bond_angstrom": 1.773, "share_of_its_oxygens_on_Si": 0.18, "share_of_its_oxygens_on_Hf": 0.47}, "Pr": {"effective_coordination_number": 4.49, "oxygen_bond_angstrom": 2.339, "share_of_its_oxygens_on_Si": 0.5, "share_of_its_oxygens_on_Hf": 0.2}}, "Si_O_Si_bridges": 41, "oxygens_on_one_Si": 14, "O_O_bonds": 0}, "structure_from_the_learned_potentials": {"cell_angstrom": [10.5, 10.5, 30.0], "elements": "O Si Si O O Si Si O O Si O O O O O O Si Si O O O O O Si O O O O O Si O O Si Si Si O O O O O Si O Si O O Si O Si O O O O O O Si Si Si O Si O Si O O O O O Si Si Si O O O O O O O Hf O O Hf Hf O Hf O Hf O O Hf O O O Hf O O Hf O Hf O O Hf O O O O Hf O O O Hf Hf O O O Hf O Hf O Hf O O O Hf O Hf O Hf O O O Hf O O Hf O O Hf O Hf O O O Hf O O Mo O Pr O Pr O O O O Mo O O O O O Pr O Mo O O Mo O O O Pr O", "tags": "01110110100100100000110011110000010110001101001101000110001101001101100012212112121121211212222111121122221221122221211121122112121112212211212211111111111111111111111111", "positions_angstrom": [[3.617, 1.126, 7.246], [9.71, 2.038, 11.744], [8.091, 0.009, 13.301], [8.995, 1.471, 10.355], [2.63, 7.328, 5.419], [6.7, 4.657, 10.787], [1.642, 1.108, 10.487], [6.095, 4.151, 5.656], [4.387, 4.103, 17.568], [1.507, 3.139, 6.042], [9.418, 0.23, 5.873], [1.867, 8.208, 9.829], [2.141, 4.634, 5.803], [0.182, 6.115, 5.865], [6.122, 3.255, 10.093], [10.441, 2.784, 5.71], [6.279, 2.517, 5.847], [1.749, 6.162, 6.195], [7.219, 9.412, 6.725], [8.988, 1.961, 7.796], [2.137, 10.312, 11.345], [1.298, 2.589, 21.152], [2.459, 2.173, 5.145], [8.832, 9.543, 6.826], [6.537, 4.469, 12.359], [4.796, 8.239, 11.054], [8.472, 7.395, 10.598], [10.41, 8.918, 11.484], [9.32, 8.074, 6.43], [2.61, 7.685, 8.515], [4.846, 8.746, 6.186], [6.202, 2.205, 7.445], [6.778, 5.261, 6.647], [9.005, 8.164, 11.905], [9.443, 6.507, 6.801], [0.682, 0.778, 9.226], [6.801, 0.9, 13.558], [1.699, 2.822, 7.637], [9.465, 6.393, 8.433], [7.808, 2.2, 5.395], [0.089, 0.551, 17.607], [5.881, 6.005, 10.351], [3.26, 8.761, 5.963], [0.123, 5.816, 10.73], [5.09, 1.649, 5.13], [9.194, 1.832, 6.171], [2.942, 1.761, 9.802], [1.51, 8.801, 11.278], [9.324, 9.931, 8.324], [8.219, 4.837, 10.236], [3.969, 6.852, 8.829], [2.619, 8.9, 7.44], [6.53, 4.688, 8.147], [9.337, 7.188, 13.144], [2.764, 10.452, 16.526], [3.077, 2.262, 8.273], [6.088, 8.315, 7.092], [6.265, 6.781, 6.602], [9.221, 6.07, 9.986], [0.825, 2.088, 11.478], [3.602, 1.123, 5.615], [2.851, 9.16, 17.606], [8.343, 5.433, 6.302], [1.749, 6.509, 7.803], [7.854, 9.264, 12.285], [1.017, 7.458, 16.157], [5.746, 3.326, 8.524], [9.582, 0.926, 8.94], [5.218, 7.346, 9.775], [5.972, 8.356, 8.725], [3.092, 10.142, 5.112], [4.138, 3.494, 8.373], [10.461, 5.153, 16.046], [0.222, 7.914, 22.864], [0.27, 9.665, 24.819], [8.839, 7.235, 16.33], [1.636, 9.663, 23.344], [7.04, 9.329, 17.079], [9.519, 9.887, 17.755], [6.885, 2.656, 23.363], [10.343, 7.752, 20.735], [5.474, 0.911, 22.874], [8.231, 2.846, 18.605], [7.334, 0.983, 19.208], [9.477, 4.408, 24.455], [1.107, 7.687, 19.131], [8.329, 9.661, 24.884], [0.131, 4.42, 20.701], [6.732, 4.173, 19.28], [7.996, 4.406, 23.076], [6.622, 7.998, 19.226], [6.885, 6.158, 23.362], [3.072, 9.661, 24.878], [8.331, 6.161, 24.884], [1.636, 2.662, 23.341], [6.703, 9.604, 21.198], [5.366, 7.928, 20.77], [9.415, 2.704, 20.337], [9.006, 4.886, 18.423], [6.888, 9.658, 23.358], [1.368, 9.736, 21.222], [4.339, 10.103, 20.134], [5.515, 2.657, 24.835], [5.47, 4.406, 22.876], [1.635, 6.163, 23.344], [2.751, 7.914, 23.06], [9.318, 5.958, 20.843], [8.0, 7.908, 23.071], [9.475, 7.91, 24.454], [5.237, 4.181, 20.697], [6.698, 6.253, 21.28], [5.471, 7.902, 22.875], [8.33, 2.656, 24.888], [9.477, 0.91, 24.453], [5.516, 6.155, 24.835], [2.562, 9.44, 19.627], [0.22, 4.412, 22.863], [7.987, 9.506, 19.045], [1.102, 0.573, 19.01], [5.701, 4.673, 15.141], [0.272, 2.663, 24.82], [5.826, 0.964, 20.708], [9.414, 9.688, 20.541], [4.218, 4.411, 24.456], [5.515, 9.659, 24.825], [2.776, 6.105, 19.602], [1.361, 6.16, 21.232], [2.754, 0.911, 23.058], [8.584, 9.756, 14.73], [4.218, 7.91, 24.456], [3.344, 7.843, 20.494], [4.633, 2.341, 19.927], [0.033, 0.985, 20.82], [2.75, 4.415, 23.06], [0.271, 6.161, 24.821], [10.28, 6.347, 17.713], [0.224, 0.916, 22.862], [4.22, 0.91, 24.455], [6.653, 2.692, 21.36], [4.866, 6.081, 19.785], [8.002, 0.909, 23.068], [7.513, 6.107, 19.397], [3.073, 2.662, 24.871], [3.073, 6.164, 24.876], [7.734, 8.476, 15.712], [9.196, 3.397, 12.377], [0.676, 5.939, 12.798], [9.378, 0.867, 12.85], [7.429, 3.161, 13.864], [2.187, 7.91, 12.455], [9.057, 7.533, 18.972], [9.833, 1.972, 17.73], [1.717, 2.959, 16.525], [5.929, 4.509, 16.835], [1.156, 0.29, 16.41], [9.619, 2.596, 15.096], [3.222, 4.339, 20.346], [3.195, 6.58, 17.531], [1.058, 4.99, 18.882], [4.435, 8.534, 13.113], [6.592, 6.052, 17.419], [0.527, 3.566, 15.405], [3.428, 6.889, 14.785], [7.188, 3.152, 16.819], [2.74, 7.646, 16.195], [3.191, 9.446, 15.281], [6.391, 7.918, 14.753], [3.631, 1.103, 17.126], [2.747, 2.684, 18.628], [1.36, 3.929, 13.904]]}, "structure_after_r2SCAN": {"cell_angstrom": [10.5, 10.5, 30.0], "elements": "O Si Si O O Si Si O O Si O O O O O O Si Si O O O O O Si O O O O O Si O O Si Si Si O O O O O Si O Si O O Si O Si O O O O O O Si Si Si O Si O Si O O O O O Si Si Si O O O O O O O Hf O O Hf Hf O Hf O Hf O O Hf O O O Hf O O Hf O Hf O O Hf O O O O Hf O O O Hf Hf O O O Hf O Hf O Hf O O O Hf O Hf O Hf O O O Hf O O Hf O O Hf O Hf O O O Hf O O Mo O Pr O Pr O O O O Mo O O O O O Pr O Mo O O Mo O O O Pr O", "tags": "01110110100100100000110011110000010110001101001101000110001101001101100012212112121121211212222111121122221221122221211121122112121112212211212211111111111111111111111111", "positions_angstrom": [[3.617, 1.126, 7.246], [9.71, 1.965, 11.756], [8.168, -0.044, 13.331], [8.988, 1.417, 10.373], [2.63, 7.328, 5.419], [6.707, 4.647, 10.777], [1.641, 1.104, 10.48], [6.095, 4.151, 5.656], [4.308, 4.024, 17.676], [1.507, 3.139, 6.042], [9.418, 0.23, 5.873], [1.884, 8.2, 9.842], [2.141, 4.634, 5.803], [0.182, 6.115, 5.865], [6.119, 3.246, 10.095], [10.441, 2.784, 5.71], [6.279, 2.517, 5.847], [1.749, 6.162, 6.195], [7.219, 9.412, 6.725], [8.988, 1.961, 7.796], [2.13, 10.309, 11.358], [1.213, 2.503, 21.232], [2.459, 2.173, 5.145], [8.832, 9.543, 6.826], [6.516, 4.489, 12.355], [4.815, 8.188, 11.089], [8.5, 7.324, 10.651], [10.435, 8.864, 11.5], [9.32, 8.074, 6.43], [2.61, 7.685, 8.515], [4.846, 8.746, 6.186], [6.202, 2.205, 7.445], [6.778, 5.261, 6.647], [9.059, 8.084, 11.946], [9.443, 6.507, 6.801], [0.678, 0.772, 9.229], [6.884, 0.863, 13.571], [1.699, 2.822, 7.637], [9.465, 6.393, 8.433], [7.808, 2.2, 5.395], [0.032, 0.475, 17.678], [5.905, 5.993, 10.317], [3.26, 8.761, 5.963], [0.155, 5.75, 10.69], [5.09, 1.649, 5.13], [9.194, 1.832, 6.171], [2.944, 1.752, 9.805], [1.528, 8.796, 11.281], [9.324, 9.931, 8.324], [8.236, 4.789, 10.238], [3.969, 6.852, 8.829], [2.619, 8.9, 7.44], [6.53, 4.688, 8.147], [9.435, 7.114, 13.182], [2.702, 10.388, 16.604], [3.077, 2.262, 8.273], [6.088, 8.315, 7.092], [6.265, 6.781, 6.602], [9.24, 6.02, 9.975], [0.822, 2.08, 11.479], [3.602, 1.123, 5.615], [2.76, 9.104, 17.688], [8.343, 5.433, 6.302], [1.749, 6.509, 7.803], [7.916, 9.177, 12.372], [1.011, 7.33, 16.278], [5.746, 3.326, 8.524], [9.577, 0.92, 8.935], [5.225, 7.338, 9.773], [5.972, 8.356, 8.725], [3.092, 10.142, 5.112], [4.138, 3.494, 8.373], [10.309, 5.06, 16.167], [0.105, 7.822, 22.945], [0.153, 9.573, 24.9], [8.784, 7.195, 16.418], [1.519, 9.571, 23.425], [6.995, 9.283, 17.129], [9.491, 9.785, 17.845], [6.768, 2.564, 23.443], [10.271, 7.675, 20.81], [5.357, 0.819, 22.955], [8.159, 2.756, 18.689], [7.264, 0.885, 19.298], [9.36, 4.315, 24.535], [1.043, 7.607, 19.217], [8.212, 9.569, 24.965], [0.039, 4.351, 20.753], [6.649, 4.077, 19.37], [7.879, 4.314, 23.156], [6.542, 7.918, 19.298], [6.768, 6.065, 23.443], [2.955, 9.569, 24.959], [8.214, 6.069, 24.965], [1.519, 2.57, 23.422], [6.6, 9.515, 21.302], [5.288, 7.853, 20.844], [9.335, 2.61, 20.431], [8.957, 4.782, 18.571], [6.771, 9.566, 23.439], [1.284, 9.648, 21.302], [4.274, 9.992, 20.194], [5.398, 2.565, 24.916], [5.352, 4.314, 22.957], [1.518, 6.071, 23.425], [2.634, 7.822, 23.141], [9.251, 5.889, 20.953], [7.883, 7.816, 23.152], [9.358, 7.817, 24.535], [5.134, 4.073, 20.766], [6.628, 6.185, 21.365], [5.354, 7.81, 22.956], [8.213, 2.564, 24.968], [9.36, 0.818, 24.534], [5.399, 6.063, 24.916], [2.49, 9.352, 19.7], [0.103, 4.32, 22.943], [7.924, 9.413, 19.08], [1.043, 0.528, 19.083], [5.646, 4.537, 15.229], [0.155, 2.57, 24.9], [5.741, 0.87, 20.761], [9.328, 9.615, 20.616], [4.101, 4.318, 24.537], [5.398, 9.567, 24.906], [2.717, 6.027, 19.654], [1.284, 6.069, 21.31], [2.636, 0.819, 23.139], [8.602, 9.731, 14.812], [4.101, 7.818, 24.537], [3.27, 7.757, 20.567], [4.53, 2.237, 20.001], [-0.054, 0.902, 20.893], [2.632, 4.323, 23.141], [0.154, 6.069, 24.901], [10.204, 6.291, 17.766], [0.107, 0.824, 22.943], [4.103, 0.817, 24.536], [6.548, 2.592, 21.441], [4.802, 5.986, 19.888], [7.885, 0.817, 23.148], [7.422, 6.015, 19.475], [2.956, 2.57, 24.952], [2.956, 6.072, 24.956], [7.717, 8.456, 15.751], [9.141, 3.292, 12.414], [0.777, 5.903, 12.736], [9.477, 0.758, 12.861], [7.371, 3.128, 13.847], [2.203, 7.895, 12.471], [8.981, 7.447, 19.074], [9.74, 1.876, 17.808], [1.596, 2.882, 16.574], [5.861, 4.388, 16.927], [1.09, 0.219, 16.479], [9.512, 2.545, 15.134], [3.131, 4.255, 20.419], [3.23, 6.552, 17.628], [1.007, 4.904, 18.947], [4.393, 8.481, 13.161], [6.56, 5.93, 17.494], [0.413, 3.518, 15.458], [3.421, 6.86, 14.84], [7.103, 3.03, 16.931], [2.732, 7.583, 16.27], [3.145, 9.388, 15.363], [6.38, 7.937, 14.765], [3.564, 1.042, 17.208], [2.642, 2.635, 18.673], [1.254, 3.945, 13.981]]}, "notes_on_the_results": {"known_limit": "Where our DFT code holds a lanthanide's 4f shell in the core, it uses pslibrary's PAW files with an added f projector. That projector was set by agreement with VASP, so a repeat in VASP isn't wholly independent. "}, "run_times": ["melt and quench of 2 cells with the learned potential PET-MAD, 64 runs (170 atoms): 4,188 to 8,327 s each on 4 vCPUs (AMD EPYC).", "r²SCAN relaxation in our DFT code, 128 runs (170 atoms): 178 to 1,289 s each on 16 vCPUs (AMD EPYC, Intel Xeon).", "HSE06 single point in our DFT code, 4 runs (170 atoms): 519 to 1,327 s each on 16 vCPUs (AMD EPYC, Intel Xeon)."]}